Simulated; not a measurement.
{"formula": "Ti2PbC", "space_group": "P6_3/mmc", "property": "surface energy and work function", "of": {"face": "(1 0 -1 0)", "termination": "Pb (out of Ti2Pb), with 2 Ti (out of Ti2Pb) at 0.93 Å and 2 C at 1.86 Å beneath it as cut"}, "method": {"name": "r²SCAN on a slab", "program": "dft", "known_error": "In our r²SCAN tests, work functions were 0.2 eV too low on average and up to 0.7 (37 faces of 16 crystals), and five elements' mean surface energies within 21% of measurement; compounds' are untested."}, "notes": ["The surface stress is rough: in our test on one face of a metal, it went from 0.8 to 1.9 N/m with the mesh and the thickness.", "The cut isn't flat, but goes round some atoms.", "The cut breaks 26.8 Ti–Ti (2.84 to 3.22 Å), 8.9 Pb–Pb (3.22 Å), 8.9 Ti–C (2.15 Å) and 8.9 Ti–Pb (3.04 Å) bonds per nm², for the two new faces together.", "The slab is bare and stoichiometric. A learned potential (PET-OMat) chose its cut and starting positions, from which r²SCAN relaxed it, with its middle held. A reconstruction may have been missed, and no other thickness was tried.", "The values leave out spin–orbit coupling."], "structure": {"cell": {"a": 3.216, "c": 13.919}, "sites": [["Ti", "4f", "1/3", "2/3", 0.5774], ["Pb", "2c", "1/3", "2/3", 0.25], ["C", "2a", 0, 0, 0]], "relaxed_in": "r²SCAN", "starting_structure": "a calculated one from the Materials Project", "slab": {"atoms": 32, "thickness_A": 11.1, "surface_cell": {"a": 3.22, "b": 13.92, "gamma": 90.0}}}, "values": {"surface_energy_J_per_m2": 1.51, "work_function_eV": 3.72, "tensile_surface_stress_averaged_over_directions_N_per_m": 2.7, "outer_atoms_move_out_from_slab_middle_A": {"Pb": 0.2}}, "ground_state": {"method": "r²SCAN", "program": "dft", "energy_above_hull_meV_per_atom": 0, "magnetic_order": "none"}, "run_times": {"this_property": ["The learned potential PET-OMat, first guess at the structure, which DFT may not use (8 atoms): 7 s on 4 vCPUs (Intel Xeon).", "The learned potential PET-OMat, screening and relaxations of candidate slabs, 3 runs (at most 112 atoms): from 56 s (1 face) to 4.4 min (13 faces) on 16 vCPUs (AMD EPYC), summing to 6.8 min.", "r²SCAN relaxation in a fixed cell (8 atoms, 144 k-points, cell with vacuum, 4 steps): 27 s on 4 vCPUs (Intel Xeon Platinum 8488C).", "r²SCAN relaxation in a fixed cell (32 atoms, 36 k-points, cell with vacuum, 5 steps): 4 s on one H100 GPU.", "r²SCAN single point, 5 runs: from 16 s (8 atoms, 1,445 k-points) to 86 s (32 atoms, 68 k-points, cell with vacuum) on 4 vCPUs, summing to 3.9 min.", "r²SCAN relaxation in a fixed cell (32 atoms, 36 k-points, cell with vacuum, 7 steps): 2.6 min on 16 vCPUs (Intel Xeon).", "r²SCAN single point (32 atoms, 68 k-points, cell with vacuum): 2.1 min on 16 vCPUs (Intel Xeon).", "Together these used 3.4 vCPU-hours and 4 s of an H100.", "These runs were for 3 cuts of its faces together."]}}